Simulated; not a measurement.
{"formula": "ZnIn2Se4", "space_group": "P-42m", "property": "Raman spectrum", "method": {"name": "harmonic modes at Γ, from force constants by displacements in r²SCAN+rVV10, and Born charges and Raman tensors by perturbation theory in r²SCAN, with Placzek's formula for a powder's areas at 532 nm and 300 K, off resonance", "program": "The DFT code, with our own scripts for the modes, their symmetries and their areas", "known_error": "In our tests on 40 insulators, half of 110 measured Raman lines were met within 1.4%, and nine in ten within 7%; the line of largest area was the one that is measured strongest in 8 of 10 crystals (whose spectra we took from memory), and no efficiency was set against a measured one."}, "notes": ["Strongest means of largest area. Widths aren't calculated, and a narrow line may stand taller.", "Only a few kinds of bond are examined in naming a mode's motion, so it may also stretch others.", "Stability away from Γ wasn't calculated.", "The remaining notes are on the crystal's structure and ground state.", "The gap in r²SCAN+rVV10 is typically 20 to 30% too narrow, by our tests."], "caution": "Some of these results are doubtful; see the notes after them.", "structure": {"cell": {"a": 5.76, "c": 5.657}, "sites": [["Zn", "1a", 0, 0, 0], ["In", "2f", 0.5, 0, 0.5], ["Se", "4n", 0.2632, 0.2632, 0.2155]], "relaxed_in": "r²SCAN+rVV10", "starting_structure": "a calculated one from the Alexandria database"}, "values": {"lines_allowed_by_symmetry": 11, "strongest_line_cm-1": 147, "strongest_line_percent_of_area": 34, "strongest_line_efficiency_1e-9_per_cm_per_sr": 3000, "total_efficiency_1e-9_per_cm_per_sr": 8800, "lines": [{"frequency_cm-1": 62, "symmetry": "E", "area_percent_of_strongest": 33, "kinetic_energy_and_motion": "Se 42%, In 31%, Zn 27%"}, {"frequency_cm-1": 83, "symmetry": "E", "area_percent_of_strongest": 47, "kinetic_energy_and_motion": "Se 55%, In 45%"}, {"frequency_cm-1": 86, "symmetry": "B2", "area_percent_of_strongest": 11, "kinetic_energy_and_motion": "Se 60%, Zn 40%"}, {"frequency_cm-1": 147, "symmetry": "A1", "area_percent_of_strongest": 100, "kinetic_energy_and_motion": "Se 100%"}, {"frequency_cm-1": 170, "symmetry": "B2", "area_percent_of_strongest": 3, "kinetic_energy_and_motion": "Se 52%, Zn 48%; stretches Zn–Se"}, {"frequency_cm-1": 190, "symmetry": "A1", "area_percent_of_strongest": 66, "kinetic_energy_and_motion": "Se 100%"}, {"frequency_cm-1": 192, "symmetry": "E", "area_percent_of_strongest": 22, "kinetic_energy_and_motion": "Se 61%, In 39%; stretches In–Se"}, {"frequency_cm-1": 199, "symmetry": "B1", "area_percent_of_strongest": "<1", "kinetic_energy_and_motion": "Se 100%; stretches In–Se"}, {"frequency_cm-1": 206, "symmetry": "E", "area_percent_of_strongest": 4, "kinetic_energy_and_motion": "Zn 61%, Se 37%; stretches Zn–Se"}, {"frequency_cm-1": 210, "symmetry": "E", "area_percent_of_strongest": 3, "kinetic_energy_and_motion": "Se 54%, In 45%; stretches In–Se"}, {"frequency_cm-1": 216, "symmetry": "B2", "area_percent_of_strongest": "<1", "kinetic_energy_and_motion": "In 61%, Se 37%; stretches In–Se"}], "optical_modes_by_where_symmetry_allows_them": {"Raman": "2A1 + B1", "Raman and infrared": "3B2 + 5E", "neither Raman nor infrared": "2A2"}, "mean_electronic_permittivity": 6.9}, "measured": ["Measured on ZnIn2Se4 (I-4): electronic permittivity 6.84 (film, nanostructure, transmittance and reflectance)."], "ground_state": {"method": "r²SCAN+rVV10", "program": "dft", "energy_above_hull_meV_per_atom": 0, "magnetic_order": "none"}, "notes_on_the_results": {"notes": ["The line at 190 cm⁻¹ is 66% as strong as the strongest, so the calculation's error could make them change places.", "In the vibration at 147 cm⁻¹, with the largest move of an atom taken as 0.1 Å, the first-order changes of length include +0.06 Å for Zn–Se (2.47 Å long) and +0.03 Å for In–Se (2.60 Å long).", "With a least direct gap of only 1.39 eV in r²SCAN+rVV10, the Raman strengths are rough, and in our test a gap of 1.2 eV gave ZnO the wrong strongest line. They grow fast as a gap narrows, so any error in the gap shows in them, and a laser of 2.33 eV that is near the real gap, or above it, gives other strengths, by resonance.", "Polar modes are given at their transverse frequencies, with only the Raman area that is scattered within about 15 cm⁻¹ of those. Their longitudinal and oblique waves scatter at other frequencies, up to 241 cm⁻¹, and are left out of the lines, the total and the shares."]}, "run_times": {"this_property": ["r²SCAN+rVV10 finite-difference Γ-point phonons with their ground state (7 atoms, 128 k-points): 38 s on 16 vCPUs (AMD EPYC).", "r²SCAN DFPT permittivity and Born charges with their ground state (7 atoms, 128 k-points, 432-point k-mesh for the density and further k-points of its own for the field's response): 43 s on 16 vCPUs (AMD EPYC).", "r²SCAN DFPT Raman tensors and χ⁽²⁾ with their ground state (7 atoms, 4×4×4 k-mesh, 392-point k-mesh for the density and further k-points of its own for the field's response): 3.6 min on 16 vCPUs (AMD EPYC).", "Together these used 79 vCPU-minutes."]}}